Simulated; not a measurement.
{"formula": "Rb2TlBi", "space_group": "P2_1/m", "property": "Bader charges", "method": {"name": "r²SCAN+rVV10, with Bader's analysis of the density", "program": "our DFT code", "known_error": "In our tests on over 100 crystals, our DFT code's and VASP's mean charges of an element differed by 0.01 e in the median, and by about 0.3 e at most, in perchlorates, where our DFT code's match a calculation with all the electrons."}, "notes": ["A Bader charge is not an oxidation state: in a salt it's usually smaller, and in an alloy it also counts how the atoms share the space.", "Our own script averages the atoms' charges, and gives any maximum of the density on a bond between two like atoms of a non-metal or metalloid to those atoms.", "The values leave out spin–orbit coupling.", "The remaining notes are on the crystal's structure and ground state.", "The ground state's two gaps alone don't show whether spin–orbit coupling has inverted the bands.", "Without spin–orbit coupling, the gap in r²SCAN+rVV10 of a compound of Pb, Bi or Po can be far wider than the real one, as it is in PbTe and Bi₂Te₃.", "With spin–orbit coupling a gap in r²SCAN+rVV10 is usually too narrow, unless the bands are inverted, so it needn't be nearer the real one than the gap without."], "values": {"mean_charges_e": {"Rb": 0.71, "Tl": -0.3, "Bi": -1.12}, "mean_basin_volumes_Å3": {"Rb": 34.2, "Tl": 49.0, "Bi": 61.7}}, "structure": {"cell": {"a": 7.432, "b": 4.839, "c": 10.586, "beta": 109.92}, "sites": [["Rb", "2e", 0.2158, 0.25, 0.428], ["Rb", "2e", 0.7266, 0.25, 0.9256], ["Tl", "2e", 0.6442, 0.25, 0.2837], ["Bi", "2e", 0.1494, 0.25, 0.7839]], "relaxed_in": "r²SCAN+rVV10", "starting_structure": "a guess, made by putting other elements into another crystal's structure, and relaxing or resizing it with learned potentials"}, "ground_state": {"method": "r²SCAN+rVV10", "program": "our DFT code", "energy_above_hull_meV_per_atom": 0, "magnetic_order": "none"}, "run_times": {"this_property": ["Our DFT code, r²SCAN+rVV10 single point with Bader charges (8 atoms, 120 k-points): 40 s on 4 vCPUs (Intel Xeon)."]}}